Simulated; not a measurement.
{"material": "amorphous SiO₂/largely crystalline HfO₂ with an oxide layer of 50% Be and 50% Sn", "family": "dipole layers between amorphous silica and largely crystalline hafnia", "design": {"dopant": "Sn", "codopant": "Be", "share": 50}, "added_cations_1e14_per_cm2": {"Be": 3.63, "Sn": 3.63}, "method": "Learned potentials made this structure. NEP89 quenched the two films, and PET-MAD relaxed them, and then, with every mass set to 25 u, melted the middle of the stack at 5000 K, held it at 3200 K for 4.5 ps, cooled it to 1400 K in 9 ps and then to 100 K, and relaxed it. r²SCAN at 500 eV (PAW, Γ point, dipole correction) then relaxed it for up to 12 steps, towards 0.12 eV/Å. Atoms tagged 0 stayed where the potentials put them, and those tagged 2 moved as one body. The undoped stacks' and crystalline oxides' values were calculated beforehand in the DFT code, with the same PAW files. A threshold shift is the vacuum step of a blank, which is the same stack with a layer of HfO₂, less this stack's.", "check_against_measurements": "This method missed its check: for six elements, differences between mean shifts were 0.32 V off, where 0.25 was allowed and predicting no change gives 0.44. That supports a large change's direction, and not its size. The other quantities are unchecked. No measured shift was compared for Be. No measured shift was compared for Sn.", "limits": "There is no silicon channel, gate metal or fixed charge, and the layer was put at the interface by hand. The potentials have no explicit long-range electrostatics. PET-MAD's energies favour large dipoles more than r²SCAN's do, so it probably exaggerates differences between layers. The slab's free faces can set its gap. The melt's height is fixed by an assumed volume for each oxide, which the added thickness mostly repeats.", "note": "This is one small glass. Its step scatters from glass to glass by 0.6 to 1.2 V, depending on the layer, so only the mean of many is a prediction. A state's shares are as the DFT code divides it among the atoms, and another division would give other shares.", "zero_of_the_shifts": "The blank only adds HfO₂ to HfO₂, which should shift nothing, yet its vacuum step lies 0.26 ± 0.05 V from that of the stack with no layer, for an unknown cause. So the zero of these shifts is unsure by about that much, and those from the blank were mostly more negative than the measured ones.", "threshold_shift_of_all_cells_V": {"mean": -0.002, "standard_error": 0.074, "cells": 120, "mean_from_the_stack_with_no_layer": 0.257}, "r2SCAN": {"vacuum_step_hafnia_less_silica_eV": -1.622, "slab_gap_eV": 3.299, "highest_filled_state_shares": {"O": 0.95, "Si": 0.0, "Hf": 0.05, "Sn": 0.0, "Be": 0.0}, "lowest_empty_state_shares": {"O": 0.59, "Si": 0.03, "Hf": 0.04, "Sn": 0.31, "Be": 0.03}, "threshold_shift_V": 0.477, "largest_force_left_eV_per_angstrom": 0.111, "dopants": {"Be": {"effective_coordination_number": 3.18, "oxygen_bond_angstrom": 1.585, "share_of_its_oxygens_on_Si": 0.62, "share_of_its_oxygens_on_Hf": 0.46}, "Sn": {"effective_coordination_number": 4.96, "oxygen_bond_angstrom": 2.018, "share_of_its_oxygens_on_Si": 0.53, "share_of_its_oxygens_on_Hf": 0.37}}, "Si_O_Si_bridges": 39, "oxygens_on_one_Si": 18, "O_O_bonds": 0}, "structure_from_the_learned_potentials": {"cell_angstrom": [10.5, 10.5, 28.0], "elements": "O O O O O O O O O Si O O Si Si O Si Si Si O O O O O O O Si O O O O O Si O O O O O O O O O O Si Si Si O Si O O O Si O O O Si Si O O Si Si Si O Si O Si Si O O Si O Si Si O Hf O O Hf Hf Hf O O Hf Hf O O O O Hf O O O O Hf Hf Hf Hf Hf O O O O Hf Hf O O O Hf O Hf O O O Hf Hf O O Hf O O Hf O Hf O O O Hf Hf O O O O O O Hf O O O O O O O O O O O Sn O Sn O O Be O O Be O O Sn O O Be O Be O Sn", "tags": "01101110110101000101001000100111001000011100110111111101000100000100111121112212122111121122111111222112222212221121222222121221111122122212111111111111111111111111", "positions_angstrom": [[2.528, 2.356, 7.659], [3.8, 9.967, 15.565], [9.505, 0.694, 10.187], [9.384, 2.866, 5.386], [10.091, 4.788, 12.318], [0.696, 1.955, 12.679], [9.366, 7.945, 13.573], [5.701, 1.542, 8.044], [4.965, 2.382, 10.61], [2.377, 8.591, 9.412], [9.777, 0.232, 5.656], [2.529, 7.91, 10.875], [1.121, 2.605, 8.433], [3.428, 0.975, 16.047], [4.651, 5.591, 5.116], [5.046, 5.304, 8.27], [5.757, 1.38, 6.431], [10.059, 9.783, 9.619], [10.267, 6.33, 7.471], [8.433, 1.722, 12.26], [6.161, 8.542, 7.774], [0.676, 4.146, 8.276], [9.351, 1.163, 16.888], [8.3, 8.687, 6.104], [2.06, 7.514, 8.257], [2.782, 2.344, 6.04], [5.533, 2.749, 13.17], [6.246, 7.569, 5.331], [6.214, 5.723, 7.238], [9.637, 8.747, 10.828], [1.163, 9.682, 9.398], [8.836, 5.155, 11.34], [2.756, 3.814, 5.352], [6.211, 10.37, 5.957], [7.542, 2.41, 9.725], [10.495, 1.789, 7.591], [9.468, 9.701, 8.11], [2.093, 6.323, 5.947], [4.251, 1.66, 5.818], [3.852, 9.162, 8.978], [1.35, 2.196, 10.0], [5.928, 8.405, 10.417], [6.706, 8.83, 6.277], [8.045, 3.649, 5.972], [8.743, 1.068, 15.421], [4.446, 4.864, 12.021], [3.29, 5.213, 5.935], [7.449, 9.007, 12.432], [2.959, 2.747, 12.093], [4.734, 6.644, 9.098], [4.617, 3.272, 11.928], [5.685, 4.084, 9.033], [6.822, 0.28, 10.733], [8.317, 6.673, 11.568], [1.117, 7.121, 6.986], [8.096, 1.284, 10.747], [1.428, 1.684, 5.391], [7.371, 4.934, 5.144], [9.78, 4.975, 8.238], [1.815, 1.634, 11.435], [6.162, 5.963, 5.633], [6.855, 2.518, 5.996], [9.676, 9.382, 6.539], [8.59, 4.231, 7.412], [10.389, 1.69, 5.96], [5.181, 8.202, 9.014], [3.717, 4.89, 7.465], [0.492, 8.458, 6.294], [6.209, 9.52, 11.537], [9.254, 5.104, 9.763], [5.97, 2.534, 9.322], [8.748, 8.123, 12.059], [3.611, 9.143, 22.884], [0.24, 8.976, 14.992], [0.028, 2.91, 18.855], [3.924, 7.339, 13.544], [1.862, 2.742, 22.454], [1.862, 7.991, 22.451], [8.309, 6.996, 15.18], [7.113, 6.702, 22.82], [4.89, 1.507, 16.704], [3.611, 5.327, 21.353], [5.362, 7.99, 22.452], [3.702, 0.247, 19.208], [0.023, 0.194, 19.245], [3.832, 3.046, 18.988], [7.399, 8.026, 18.778], [0.115, 0.078, 21.353], [0.314, 8.027, 18.571], [0.158, 6.939, 15.508], [0.109, 3.893, 22.877], [5.36, 9.458, 21.064], [1.942, 3.02, 18.401], [5.114, 1.606, 18.836], [5.403, 6.86, 18.729], [7.044, 4.514, 17.355], [4.467, 8.058, 15.465], [7.048, 5.525, 19.218], [0.112, 6.703, 22.82], [3.613, 1.453, 22.826], [1.862, 4.207, 21.062], [7.131, 9.412, 17.393], [1.678, 9.794, 18.405], [8.864, 9.462, 21.06], [1.864, 1.48, 20.872], [8.865, 6.732, 20.866], [8.862, 2.74, 22.447], [0.113, 9.145, 22.878], [9.043, 1.678, 18.778], [7.109, 3.891, 22.873], [5.358, 1.478, 20.866], [7.113, 1.452, 22.817], [9.145, 6.924, 18.741], [1.921, 6.586, 18.746], [5.362, 6.73, 20.868], [8.416, 5.125, 14.336], [5.36, 2.741, 22.447], [8.861, 4.21, 21.059], [8.867, 1.482, 20.864], [0.111, 5.326, 21.352], [1.864, 6.729, 20.868], [7.112, 0.075, 21.351], [3.7, 5.776, 19.278], [3.612, 3.894, 22.879], [6.672, 3.313, 15.629], [7.111, 5.327, 21.352], [3.612, 0.076, 21.357], [0.102, 5.596, 19.281], [7.074, 0.264, 18.924], [5.349, 8.505, 17.356], [2.919, 8.27, 18.729], [1.201, 9.609, 16.547], [1.865, 9.455, 21.06], [8.863, 7.993, 22.448], [7.172, 2.77, 18.387], [3.612, 6.702, 22.824], [0.112, 1.452, 22.823], [5.359, 4.208, 21.057], [1.664, 9.006, 13.729], [7.112, 9.143, 22.877], [5.483, 5.643, 17.174], [8.724, 8.684, 16.349], [6.435, 7.538, 15.124], [2.318, 1.353, 17.258], [4.911, 9.798, 12.447], [1.704, 5.724, 15.579], [8.5, 5.911, 17.014], [3.102, 8.981, 12.414], [7.171, 0.633, 15.716], [2.973, 1.905, 14.821], [9.858, 4.765, 13.806], [9.659, 0.19, 14.372], [7.561, 4.244, 11.789], [6.208, 1.866, 15.921], [1.861, 4.745, 17.36], [0.505, 4.213, 14.771], [1.923, 3.185, 13.815], [8.914, 2.423, 14.488], [2.399, 0.191, 11.543], [3.846, 5.801, 13.077], [2.893, 4.961, 14.102], [9.644, 1.512, 13.229], [3.013, 7.003, 16.334], [7.345, 3.467, 13.61]]}, "structure_after_r2SCAN": {"cell_angstrom": [10.5, 10.5, 28.0], "elements": "O O O O O O O O O Si O O Si Si O Si Si Si O O O O O O O Si O O O O O Si O O O O O O O O O O Si Si Si O Si O O O Si O O O Si Si O O Si Si Si O Si O Si Si O O Si O Si Si O Hf O O Hf Hf Hf O O Hf Hf O O O O Hf O O O O Hf Hf Hf Hf Hf O O O O Hf Hf O O O Hf O Hf O O O Hf Hf O O Hf O O Hf O Hf O O O Hf Hf O O O O O O Hf O O O O O O O O O O O Sn O Sn O O Be O O Be O O Sn O O Be O Be O Sn", "tags": "01101110110101000101001000100111001000011100110111111101000100000100111121112212122111121122111111222112222212221121222222121221111122122212111111111111111111111111", "positions_angstrom": [[2.528, 2.356, 7.659], [4.005, 10.096, 15.434], [9.588, 0.73, 10.155], [9.384, 2.866, 5.386], [10.146, 4.797, 12.272], [0.821, 2.006, 12.599], [9.58, 8.032, 13.46], [5.701, 1.542, 8.044], [5.061, 2.358, 10.598], [2.414, 8.623, 9.368], [9.777, 0.232, 5.656], [2.564, 7.971, 10.844], [1.121, 2.605, 8.433], [3.614, 1.11, 15.887], [4.651, 5.591, 5.116], [5.046, 5.304, 8.27], [5.757, 1.38, 6.431], [10.149, 9.833, 9.565], [10.267, 6.33, 7.471], [8.503, 1.82, 12.162], [6.161, 8.542, 7.774], [0.676, 4.146, 8.276], [9.535, 1.192, 16.682], [8.3, 8.687, 6.104], [2.06, 7.514, 8.257], [2.782, 2.344, 6.04], [5.637, 2.786, 13.116], [6.246, 7.569, 5.331], [6.214, 5.723, 7.238], [9.787, 8.762, 10.744], [1.246, 9.763, 9.311], [8.898, 5.219, 11.309], [2.756, 3.814, 5.352], [6.211, 10.37, 5.957], [7.607, 2.444, 9.635], [10.495, 1.789, 7.591], [9.468, 9.701, 8.11], [2.093, 6.323, 5.947], [4.251, 1.66, 5.818], [3.891, 9.171, 8.94], [1.384, 2.215, 9.981], [5.951, 8.434, 10.422], [6.706, 8.83, 6.277], [8.045, 3.649, 5.972], [8.921, 1.165, 15.222], [4.596, 4.904, 11.93], [3.29, 5.213, 5.935], [7.618, 9.092, 12.345], [3.052, 2.843, 12.0], [4.754, 6.644, 9.112], [4.726, 3.308, 11.873], [5.689, 4.086, 9.028], [6.913, 0.305, 10.644], [8.41, 6.739, 11.558], [1.117, 7.121, 6.986], [8.169, 1.33, 10.662], [1.428, 1.684, 5.391], [7.371, 4.934, 5.144], [9.78, 4.975, 8.238], [1.952, 1.682, 11.38], [6.162, 5.963, 5.633], [6.855, 2.518, 5.996], [9.676, 9.382, 6.539], [8.59, 4.231, 7.412], [10.389, 1.69, 5.96], [5.204, 8.199, 9.019], [3.717, 4.89, 7.465], [0.492, 8.458, 6.294], [6.332, 9.564, 11.497], [9.272, 5.161, 9.742], [6.019, 2.543, 9.289], [8.902, 8.189, 11.981], [3.93, 9.389, 22.622], [0.443, 9.117, 14.9], [0.231, 3.165, 18.559], [4.088, 7.385, 13.442], [2.181, 2.988, 22.192], [2.181, 8.238, 22.189], [8.484, 7.136, 15.007], [7.432, 6.948, 22.558], [5.078, 1.668, 16.483], [3.93, 5.574, 21.091], [5.681, 8.237, 22.19], [4.018, 0.481, 18.98], [0.348, 0.457, 19.01], [4.149, 3.273, 18.773], [7.685, 8.199, 18.56], [0.434, 0.324, 21.091], [0.642, 8.281, 18.368], [0.407, 7.087, 15.416], [0.428, 4.139, 22.615], [5.679, 9.704, 20.802], [2.214, 3.169, 18.324], [5.429, 1.854, 18.589], [5.708, 7.049, 18.485], [7.323, 4.704, 17.125], [4.67, 8.193, 15.319], [7.305, 5.686, 18.968], [0.432, 6.95, 22.558], [3.932, 1.699, 22.564], [2.181, 4.453, 20.8], [7.393, 9.588, 17.202], [2.003, 10.019, 18.215], [9.183, 9.708, 20.798], [2.183, 1.726, 20.61], [9.184, 6.979, 20.604], [9.181, 2.986, 22.185], [0.432, 9.391, 22.616], [9.319, 1.875, 18.533], [7.428, 4.137, 22.611], [5.677, 1.725, 20.604], [7.432, 1.698, 22.555], [9.491, 7.168, 18.478], [2.268, 6.825, 18.454], [5.681, 6.976, 20.606], [8.52, 5.222, 14.267], [5.679, 2.987, 22.185], [9.18, 4.456, 20.797], [9.186, 1.728, 20.602], [0.43, 5.573, 21.09], [2.183, 6.975, 20.606], [7.431, 0.321, 21.089], [4.01, 5.983, 19.018], [3.931, 4.14, 22.617], [6.85, 3.42, 15.463], [7.43, 5.573, 21.09], [3.931, 0.322, 21.095], [0.424, 5.839, 19.008], [7.367, 0.449, 18.717], [5.616, 8.689, 17.157], [3.26, 8.501, 18.498], [1.451, 9.842, 16.365], [2.184, 9.702, 20.798], [9.182, 8.24, 22.186], [7.431, 2.948, 18.153], [3.93, 6.948, 22.562], [0.431, 1.698, 22.561], [5.678, 4.454, 20.795], [1.871, 9.103, 13.65], [7.431, 9.389, 22.615], [5.806, 5.878, 16.88], [8.985, 8.81, 16.187], [6.646, 7.757, 14.933], [2.557, 1.527, 17.128], [5.078, 9.848, 12.467], [1.903, 5.824, 15.453], [8.78, 6.092, 16.824], [3.271, 9.045, 12.322], [7.343, 0.756, 15.485], [3.082, 1.974, 14.65], [9.95, 4.798, 13.772], [9.807, 0.278, 14.166], [7.594, 4.339, 11.71], [6.365, 1.977, 15.68], [2.164, 4.828, 17.189], [0.642, 4.324, 14.703], [2.014, 3.282, 13.715], [9.112, 2.544, 14.332], [2.592, 0.262, 11.456], [3.998, 5.862, 12.961], [3.015, 5.044, 13.958], [9.781, 1.606, 13.063], [3.204, 7.119, 16.242], [7.465, 3.524, 13.487]]}, "run_times": ["melt and quench of 2 cells with the learned potential PET-MAD, 64 runs (164 atoms): 2,167 to 7,486 s each on 4 vCPUs (AMD EPYC, Intel Xeon).", "r²SCAN relaxation, 128 runs (164 atoms): 135 to 988 s each on 16 vCPUs (AMD EPYC, Intel Xeon).", "HSE06 single point, 4 runs (164 atoms): 730 to 1,393 s each on 16 vCPUs (AMD EPYC, Intel Xeon)."]}